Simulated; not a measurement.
{"what": "Modifying a surface, as before an etch: added HF, on bare MgO(100)", "coverage": "12 HF molecules in the cell, which is 8.5 per nm², or 3/4 for each (1×1) cell of the unreconstructed face", "series": "The coverage changes, through 1, 4, 8, 12, 16 and 24 in the cell.", "method": "Plane-wave PAW DFT in our DFT code, with a smooth cutoff centred on 570 eV, a Γ-centred 2×2 mesh, a dipole correction, and Gaussian smearing of 0.02 eV, extrapolated to zero. Slabs and gases were relaxed in r²SCAN+rVV10. RPBE, rev-vdW-DF2 and HSE06 are single points on the r²SCAN+rVV10 structures and lattice, and of those only rev-vdW-DF2 has dispersion. The cell keeps the untreated lattice, so a modified layer can be strained. Energies have no zero-point, thermal or spin–orbit terms, and none is a barrier. Each slab's energy had a search for lower electronic states, spin-polarised ones included (a lighter one in HSE06). Each gas is the lowest of a few shapes, in each functional's own lowest spin, which needn't be the measured ground state.", "starting_surface": "Mg₄₈O₄₈, over 140.8 Å². The slab was cut from the bulk crystal, with 3 planes, of which the lowest is held. Its back is bare and relaxed.", "search": "Basin hopping with short anneals, on the learned potentials PET-MAD-XS and PET-MAD-S (1.6), which have no spin, tried 22,811 structures, with the added atoms on the surface, in its bonds and beneath it. From the lowest, 400 more were tried on another learned potential. The lowest structures at a neighbouring coverage (after a further search) and with other added elements were also tried here, first on a learned potential. The surface's own atoms could move, but none was added or lost. A structure didn't count if a molecule had come off (but for a hydride that hydrogen bonds hold), if two like added atoms had bonded, if one lay among the held atoms, or if it stood over 6 Å above the starting top. DFT calculated 20 of them and relaxed 11, with PET-MAD-S choosing the optimiser's steps. The lowest in this cell needn't be the real surface's form, nor one that it can reach.", "known_errors": "This surface's values haven't been checked against measurements. On elemental metals, r²SCAN+rVV10 overbound 14 measured adatoms by a mean 12% of their bonds (0.41 eV), and RPBE erred by 5%. Against nine measured enthalpies of reactions among main-group gases, the bare electronic energies were off by a mean 2% (0.16 eV) in r²SCAN+rVV10, 8% in RPBE, 5% in rev-vdW-DF2 and 2% in HSE06. Against four of tungsten's fluorides, which also lack spin–orbit coupling, r²SCAN+rVV10 overbound by a mean 7% (0.9 eV). Removal energies haven't been checked against measurements, and aren't etch rates. They can jump by several eV between coverages, with how well the hole heals. Of about 1,600 whose remaining atoms another calculation also reached, a fifth were over 10% lower with the rest in its lowest known form. RPBE's removal energies can be far below the others'. In one test each on Si, TiN and HfO₂, relaxing the slabs in RPBE at its own volume raised them by 1, 5 and 19% (up to 0.65 eV), which closed under a fifth of that difference. A second search, twice as hard and from another seed, ended over 0.05 eV a cell above or below the first in 3 of 78 plain overlayers, and in 33 of 76 rebuilt layers. Those 33 differed by a median 3% of the mean reaction energy (0.04 eV), and four by over 10%. On the same structures and one k-point, VASP differed from our DFT code by a mean 0.7% in both 173 reaction energies (0.01 eV) and 100 removal energies (0.03 eV). Lower structures can still have been missed. A rebuilt layer's shift of levels depends on the structure that its search ended in, which all the methods share. In 76 such layers a second search moved it by a mean 22% (0.24 eV) in r²SCAN+rVV10, and by up to 2 eV, with a change of sign. It moved 78 plain overlayers' shifts by a mean 4%, and seven of those by 0.05 to 0.5 eV.", "lowest_structure_in_r²SCAN+rVV10": "Back bonds broken in the cell: 26. Added atoms that lie beneath a neighbour, other than H on N, O or a halogen: 0. Atoms other than H, N, O, S and halogens that lie over 1.2 Å from the starting places that they best match: 4 Mg (up to 5.2 Å; 4 lifted by over 1.5 Å, and at most 2.2). Still whole: 0 of the 12 HF. New bonds among the surface's own atoms: 4 Mg–O. Formed, and still on the surface: 3 H₂O (3 bonded to an atom of the surface).", "reaction_energies_eV (negative is downhill)": [{"reaction": "HF(g) → HF(surface, split or whole)", "mean_from_the_starting_surface": {"r²SCAN+rVV10": -1.88, "RPBE": -1.38, "rev-vdW-DF2": -1.67, "HSE06": -1.68}, "methods_on_its_sign": "they agree", "mean_from_8_to_12_in_the_cell": {"r²SCAN+rVV10": -1.69, "RPBE": -1.25, "rev-vdW-DF2": -1.52, "HSE06": -1.48}}], "taking_off_an_atom": {"about": "The energy to take one atom of the surface into the gas, alone or with ligands from within 5 Å. PET-MAD-S ranked up to 12 unlike atoms that have enough within that reach, mostly with only their own and the nearest others, and DFT relaxed what the easiest of those left behind. That had no further search, so each value is an upper bound on its reaction's energy in this cell. A lone atom was taken from a modified site. Bonds and moves are net changes, since a like atom can drop into the hole. Only these products were tried.", "from_this_surface": [{"leaves_as": "MgF₂(g)", "its_unpaired_electrons_in_r²SCAN+rVV10": 0, "energy_eV": {"r²SCAN+rVV10": 5.7, "RPBE": 4.16, "rev-vdW-DF2": 4.98, "HSE06": 5.05}, "methods_on_the_sign": "they agree", "bonds_cut": {"Mg–O": 3, "Mg–F": 5}, "net_bonds_gained_by_the_rest": {"Mg–O": 2, "Mg–H": 1}, "its_ligands": "It had 2 of its 2 ligands already.", "atoms_tried": 4, "largest_move_of_the_rest_Å": 3.85}, {"leaves_as": "H₂O(g)", "its_unpaired_electrons_in_r²SCAN+rVV10": 0, "energy_eV": {"r²SCAN+rVV10": 1.01, "RPBE": 0.57, "rev-vdW-DF2": 0.88, "HSE06": 0.78}, "methods_on_the_sign": "they agree", "bonds_cut": {"Mg–O": 1}, "its_ligands": "It had 2 of its 2 ligands already.", "atoms_tried": 4, "largest_move_of_the_rest_Å": 0.22}]}, "the_modified_layer": {"about": "All in r²SCAN+rVV10, as means over each group. For the surface's own atoms, two numbers are the values before and after the modification. Bonds are judged by distance. A back bond joins two of the starting surface's atoms, other than H and terminal groups, and counts as broken once it's 25% longer or another atom has gone into it. ICOHP (more negative for a stronger covalent bond, and not a bond energy) and the bond order ICOBI come from our DFT code's own, still provisional projection, and compare only between bonds of the same elements. Bader's charges are left out where their basins are in doubt. Löwdin's depend on the projection, and show only trends. An H on an anion can lie near enough to Mg to count as bonded to it, here and in the removals, which is only a contact.", "added_atoms": [{"atoms": "11 F, bonded to 3 Mg", "height_over_those_Å": 0.6, "Bader_charge_e": -0.91, "Löwdin_charge_e": -0.78, "F–Mg": {"length_Å": 2.0, "range_Å": [1.94, 2.08], "ICOHP_eV": -1.23, "ICOBI": 0.1}}, {"atoms": "1 F, bonded to 1 Mg", "height_over_those_Å": 1.92, "Bader_charge_e": -0.85, "Löwdin_charge_e": -0.7, "F–Mg": {"length_Å": 1.922, "ICOHP_eV": -1.44, "ICOBI": 0.13}}, {"atoms": "12 H, bonded to 1 O", "height_over_those_Å": 0.36, "Bader_charge_e": 0.61, "Löwdin_charge_e": 0.41, "H–O": {"length_Å": 0.969, "ICOHP_eV": -9.29, "ICOBI": 0.78}}], "lowest_and_highest_added_atom_over_the_starting_top_Å": [-1.05, 4.71], "mean_distance_to_the_nearest_like_added_atom_Å": {"H": 2.09, "F": 2.77}, "the_surface's_atoms": [{"atoms": "8 Mg, bonded to 1 F of the added atoms", "rise_Å": 0.03, "Bader_charge_e": [1.74, 1.75], "change_of_Löwdin_charge_e": 0.01, "back_bonds_an_atom": {"before": 5.5, "kept": 5.0, "broken": 0.5}, "kept_back_bonds": {"to": "O", "length_Å": [2.098, 2.104], "ICOHP_eV": [-1.39, -1.39], "ICOBI": [0.153, 0.146]}}, {"atoms": "1 Mg, bonded to 2 F of the added atoms", "rise_Å": 0.06, "Bader_charge_e": [1.74, 1.76], "change_of_Löwdin_charge_e": 0.02, "back_bonds_an_atom": {"before": 5.0, "kept": 4.0, "broken": 1.0}, "kept_back_bonds": {"to": "O", "length_Å": [2.094, 2.085], "ICOHP_eV": [-1.36, -1.4], "ICOBI": [0.159, 0.143]}}, {"atoms": "3 Mg, bonded to 3 F of the added atoms", "rise_Å": 0.03, "Bader_charge_e": [1.74, 1.76], "change_of_Löwdin_charge_e": 0.03, "back_bonds_an_atom": {"before": 5.0, "kept": 3.0, "broken": 2.0}, "kept_back_bonds": {"to": "O", "length_Å": [2.092, 2.082], "ICOHP_eV": [-1.34, -1.38], "ICOBI": [0.156, 0.144]}}, {"atoms": "2 lifted Mg, bonded to 3 F of the added atoms", "rise_Å": 2.2, "Bader_charge_e": [1.74, 1.77], "change_of_Löwdin_charge_e": 0.05, "back_bonds_an_atom": {"before": 5.0, "kept": 2.0, "broken": 3.0, "new": {"O": 1.0}}, "kept_back_bonds": {"to": "O", "length_Å": [2.098, 2.064], "ICOHP_eV": [-1.41, -1.44], "ICOBI": [0.17, 0.141]}}, {"atoms": "1 lifted Mg, bonded to 4 F of the added atoms", "rise_Å": 2.14, "Bader_charge_e": [1.74, 1.77], "change_of_Löwdin_charge_e": 0.06, "back_bonds_an_atom": {"before": 5.0, "kept": 1.0, "broken": 4.0, "new": {"O": 1.0}}, "kept_back_bonds": {"to": "O", "length_Å": [2.098, 2.112], "ICOHP_eV": [-1.41, -1.39], "ICOBI": [0.17, 0.134]}}, {"atoms": "1 lifted Mg, bonded to 5 F of the added atoms", "rise_Å": 2.22, "Bader_charge_e": [1.74, 1.78], "change_of_Löwdin_charge_e": 0.07, "back_bonds_an_atom": {"before": 5.0, "kept": 0.0, "broken": 5.0, "new": {"O": 1.0}}}, {"atoms": "5 O, bonded to 1 H of the added atoms", "rise_Å": 0.04, "Bader_charge_e": [-1.74, -1.48], "change_of_Löwdin_charge_e": 0.31, "back_bonds_an_atom": {"before": 5.2, "kept": 3.4, "broken": 1.8}, "kept_back_bonds": {"to": "Mg", "length_Å": [2.102, 2.09], "ICOHP_eV": [-1.43, -1.28], "ICOBI": [0.161, 0.131]}}, {"atoms": "1 lifted O, bonded to 1 H of the added atoms", "rise_Å": 2.1, "Bader_charge_e": [-1.74, -1.44], "change_of_Löwdin_charge_e": 0.31, "back_bonds_an_atom": {"before": 5.0, "kept": 3.0, "broken": 2.0}, "kept_back_bonds": {"to": "Mg", "length_Å": [2.098, 2.037], "ICOHP_eV": [-1.41, -1.48], "ICOBI": [0.17, 0.147]}}, {"atoms": "3 lifted O, bonded to 2 H of the added atoms", "rise_Å": 4.22, "Bader_charge_e": [-1.74, -1.25], "change_of_Löwdin_charge_e": 0.64, "back_bonds_an_atom": {"before": 5.0, "kept": 1.0, "broken": 4.0}, "kept_back_bonds": {"to": "Mg", "length_Å": [2.098, 2.113], "ICOHP_eV": [-1.41, -1.39], "ICOBI": [0.17, 0.133]}}], "broken_back_bonds_in_the_cell": 26}, "levels_eV": {"about": "The edges are the highest filled and lowest empty levels on the mesh, from the vacuum over the top face. The whole slab's are often states of its untreated back, so the upper half's take only levels with a third or more of their weight above about the starting slab's middle, and can jump by 1 eV or more as a level crosses that share. They are a thin slab's, which may be surface states, and aren't the bulk's ionisation energy or electron affinity.", "edges": {"r²SCAN+rVV10": {"before": {"whole_slab": [-5.46, -1.36], "upper_half": [-5.46, -1.36]}, "after": {"whole_slab": [-5.43, -1.24], "upper_half": [-5.61, -0.82]}}, "HSE06": {"before": {"whole_slab": [-6.11, -1.23], "upper_half": [-6.11, -1.23]}, "after": {"whole_slab": [-6.2, -1.22], "upper_half": [-6.38, -0.93]}}}, "rise_of_the_vacuum_level_over_the_held_atoms'_potential": {"r²SCAN+rVV10": 0.0, "RPBE": 0.04, "rev-vdW-DF2": -0.05, "HSE06": 0.11}}, "other_structures": {"others_that_r²SCAN+rVV10_relaxed_to_within_0.01_to_0.2_eV_a_cell": 4}, "structure": {"about": "Relaxed in r²SCAN+rVV10, in Cartesian Å, and without its 32 deepest atoms.", "cell": [[11.866, 0.0, 0.0], [0.0, 11.866, 0.0], [0.0, 0.0, 24.0]], "added": ["H 7.62 2.30 10.95", "H 4.73 0.57 10.81", "H 3.28 1.11 10.72", "H 1.26 2.60 10.62", "H 8.84 1.42 10.58", "H 0.20 1.48 10.55", "F 10.46 1.47 10.34", "H 5.89 3.68 8.77", "F 5.92 0.21 8.34", "F 2.92 0.19 8.30", "F 2.92 2.78 8.28", "F 8.89 0.19 8.27", "F 11.85 0.18 8.25", "F 8.91 2.81 8.21", "F 11.85 2.81 8.20", "H 10.52 6.74 6.67", "H 7.25 6.74 6.66", "H 1.48 6.72 6.62", "H 4.40 6.72 6.61", "F 4.44 4.25 6.17", "F 1.46 4.25 6.16", "F 7.42 4.27 6.14", "F 10.34 4.27 6.12", "H 8.89 5.97 5.19"], "others": ["O 4.20 1.31 10.49", "O 7.85 1.49 10.48", "O 1.19 1.66 10.43", "Mg 7.43 1.49 8.42", "Mg 10.37 1.47 8.42", "Mg 4.42 1.48 8.38", "O 5.92 2.83 8.34", "Mg 1.44 1.46 8.34", "O 4.43 1.46 6.30", "O 7.39 1.46 6.29", "O 4.44 7.62 6.28", "O 1.46 7.62 6.28", "Mg 5.92 11.79 6.28", "O 1.47 1.47 6.27", "Mg 8.88 11.78 6.27", "O 10.37 1.46 6.27", "Mg 5.91 2.92 6.26", "Mg 2.95 11.78 6.25", "Mg 11.84 11.78 6.25", "O 7.40 7.59 6.24", "O 10.36 7.59 6.24", "Mg 2.95 2.94 6.24", "Mg 8.88 2.91 6.23", "Mg 11.84 2.93 6.23", "Mg 11.86 8.97 6.19", "Mg 5.90 8.97 6.19", "Mg 8.88 8.95 6.19", "O 4.43 10.37 6.19", "Mg 2.95 8.96 6.18", "O 7.40 10.36 6.18", "O 1.46 10.37 6.17", "O 10.36 10.35 6.17", "O 8.88 5.91 4.22", "O 5.91 2.95 4.17", "O 2.95 2.97 4.16", "Mg 1.48 7.35 4.15", "Mg 4.41 7.35 4.15", "O 11.85 2.95 4.15", "O 8.88 2.98 4.15", "Mg 7.39 1.46 4.14", "Mg 4.41 4.52 4.14", "Mg 4.43 1.47 4.14", "O 5.92 0.00 4.13", "Mg 10.36 1.46 4.13", "Mg 10.46 7.42 4.13", "Mg 1.48 4.52 4.13", "Mg 7.30 7.42 4.13", "Mg 1.47 1.47 4.13", "O 2.95 0.01 4.13", "O 8.88 11.86 4.13", "O 11.85 0.00 4.12", "O 2.95 8.89 4.12", "O 8.88 8.85 4.12", "O 5.91 8.90 4.12", "Mg 7.31 4.43 4.11", "O 11.86 8.89 4.11", "Mg 7.39 10.38 4.11", "Mg 10.45 4.43 4.11", "Mg 4.43 10.38 4.10", "Mg 10.36 10.38 4.10", "Mg 1.47 10.37 4.10", "O 2.95 5.92 4.07", "O 5.93 5.92 4.06", "O 11.83 5.92 4.06"]}, "run_times": ["r²SCAN+rVV10 relaxation of the starting surface in our DFT code, with other functionals' single points (96 atoms): 592 s on 16 vCPUs (AMD EPYC).", "r²SCAN+rVV10 relaxations of a gas in our DFT code, with other functionals' single points, 3 runs (2 to 3 atoms): 746 to 1,851 s each on 8 vCPUs (AMD EPYC, Intel Xeon).", "relaxations with the treatment undone, on the learned potential PET-MAD-S (1.6): 36 s on 16 vCPUs (AMD EPYC).", "HSE06 single points in our DFT code, from r²SCAN+rVV10's states, 2 runs (96 to 120 atoms): 1,001 to 3,226 s each on 32 vCPUs (AMD EPYC 9755, Intel Xeon).", "basin hopping on the learned potentials PET-MAD-XS and PET-MAD-S (1.6), 3 runs (120 atoms): 2,644 to 3,763 s each on 16 vCPUs (AMD EPYC).", "random changes to structures, with no calculation, 2 runs: 7 to 9 s each on 4 vCPUs (AMD EPYC).", "relaxations with a learned potential, and not DFT, 4 runs (120 atoms): 3 to 34 s each on one shared H100.", "r²SCAN+rVV10 relaxations of a coverage's candidates in our DFT code, with other functionals' single points (120 atoms): 3,067 s on 16 vCPUs (Intel Xeon 6975P-C).", "r²SCAN+rVV10 relaxations of the surfaces that products leave behind, in our DFT code, with other functionals' single points (117 atoms): 2,458 s on 16 vCPUs (Intel Xeon)."]}